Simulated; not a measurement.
{"series": "Single H atoms in oxygen vacancies in amorphous In–Ga oxide (In:Ga = 1:5)", "what_changes": "the site, named by the metals about the O that was taken out", "about": "These values are gathered from the members' own records, and the series may have further members that aren't given here. A pair of members is compared in the methods that have both. The methods disagree on it if two put it in opposite orders, each by more than any stated margin, and it's otherwise too close to tell if one is within that margin. Signs are counted likewise. A percentage is null where the mean size is within the margin. Agreement between methods doesn't show that they're right.", "quantities": [{"quantity": "the level (+1/−1) from the conduction edge, in eV", "methods_and_checks": ["Plane-wave PAW DFT, in periodic amorphous cells of about 72 metal atoms that a learned potential quenched and r²SCAN relaxed. r²SCAN found the structures, and the hybrids are single points there. DD-PBE0 has 1/ε∞ of exact exchange, and HISS is a double range-separated hybrid. \"HSE06, relaxed\" is no single point, but has each structure converged again in HSE06. At each charge DFT relaxed starting structures about the site, and for a full shell that stayed there a learned potential proposed more. The lowest form at the site was taken, which needn't be the lowest in the cell. Where hops were searched, it then settled, step by step, into any lower minimum that it reaches with its electrons kept, either over less than 0.2 eV or, if that minimum is no hop away, by a way no higher than its lowest hop. Values are for the settled form unless they say otherwise. Only forms with the H on metal were searched, and a hydroxyl beside trapped electrons may lie lower. Further electrons count as the defect's if a metal within 4.2 Å of the H has a good share of them, so their trap may be a new bond beside it. Some starts at −1 moved metals or an O by 1 to 3 Å to make room for one, and how fast such a form arises is unknown. The learned potential followed up only the first round of those starts, and only where that gave a new or lower form. A formation energy has the Fermi level at the conduction edge, counts O from ½O₂ and H from ½H₂ at rest, and has Kumagai and Oba's correction for a charge's images. A level (q/q′) is the Fermi level at which those charges tie. Levels are counted from the same method's conduction edge in the perfect cell, with its atoms at rest, so a negative one is in the gap and a positive one in the band. A site that has no such form, as one that traps nothing, has no value. From each method's conduction edge, 29 levels lay on average 0.57 eV higher in r²SCAN than in the RPA with G₀W₀'s edge, and 0.40 higher in HSE06 (19 and 14% of G₀W₀'s gap). DD-PBE0's and HISS's differed from the RPA's by 2 and 5% of it (root mean squares), though their gaps are 17% wider. In a larger sample r²SCAN's offset from the RPA was about 60% greater in Ga₂O₃ than in In-rich films, and HSE06's 35% (from seven and eight levels), so both probably understate a fall in levels with Ga. Shallow forms may ionise in a larger cell, and are commonest in films with little Ga. We found no measured thermodynamic level or formation energy of this defect in an amorphous film, so those and their trends with composition are unchecked. In crystalline ZnO, r²SCAN makes H on an O site a shallow donor, as is observed. Five of hydrogen's harmonic wavenumbers in crystalline ZnO and In₂O₃ were 5.3% from measured ones in r²SCAN (root mean square, with the stretches' anharmonicity taken out), which just misses our bar of 5%. This defect's two were 8% low and 5% high. HSE06's gap of amorphous InGaZnO₄ is 21% under measured ones, and DD-PBE0's and HISS's are 8 to 9% over."], "members": [{"member": "cell 1, site 114 (Ga3)", "r²SCAN": 0.65, "HSE06": 0.4, "DD-PBE0": -0.08, "HISS": 0.06, "HSE06, relaxed": 0.38}, {"member": "cell 1, site 151 (Ga3)", "r²SCAN": 0.56, "HSE06": 0.32, "DD-PBE0": -0.16, "HISS": -0.03, "HSE06, relaxed": 0.29}, {"member": "cell 1, site 81 (InGa3)", "r²SCAN": 0.82, "HSE06": 0.56, "DD-PBE0": 0.08, "HISS": 0.25, "HSE06, relaxed": 0.53}, {"member": "cell 2, site 125 (Ga3)", "r²SCAN": 0.34, "HSE06": 0.12, "DD-PBE0": -0.35, "HISS": -0.16, "HSE06, relaxed": 0.09}, {"member": "cell 2, site 177 (InGa2)", "r²SCAN": 0.6, "HSE06": 0.33, "DD-PBE0": -0.13, "HISS": 0.04, "HSE06, relaxed": 0.3}, {"member": "cell 2, site 98 (Ga3)", "r²SCAN": 0.67, "HSE06": 0.38, "DD-PBE0": -0.14, "HISS": -0.12, "HSE06, relaxed": 0.36}, {"member": "cell 3, site 161 (Ga3)", "r²SCAN": 0.63, "HSE06": 0.44, "DD-PBE0": -0.02, "HISS": 0.18, "HSE06, relaxed": 0.4}, {"member": "cell 3, site 167 (Ga3)", "r²SCAN": 0.48, "HSE06": 0.25, "DD-PBE0": -0.22, "HISS": -0.07}, {"member": "cell 3, site 95 (Ga3)", "r²SCAN": 0.29, "HSE06": 0.14, "DD-PBE0": -0.32, "HISS": -0.11, "HSE06, relaxed": 0.11}, {"member": "cell 4, site 106 (Ga4)", "r²SCAN": 0.73, "HSE06": 0.46, "DD-PBE0": -0.04, "HISS": 0.08, "HSE06, relaxed": 0.42}, {"member": "cell 4, site 140 (Ga4)", "r²SCAN": 1.09, "HSE06": 0.9, "DD-PBE0": 0.44, "HISS": 0.66}, {"member": "cell 4, site 73 (Ga3)", "r²SCAN": 0.39, "HSE06": 0.15, "DD-PBE0": -0.35, "HISS": -0.25, "HSE06, relaxed": 0.12}, {"member": "cell 5, site 119 (InGa2)", "r²SCAN": 0.54, "HSE06": 0.3, "DD-PBE0": -0.18, "HISS": -0.05, "HSE06, relaxed": 0.26}, {"member": "cell 5, site 128 (InGa2)", "r²SCAN": 0.61, "HSE06": 0.48, "DD-PBE0": 0.01, "HISS": 0.2, "HSE06, relaxed": 0.44}, {"member": "cell 5, site 147 (Ga3)", "r²SCAN": 0.28, "HSE06": 0.05, "DD-PBE0": -0.44, "HISS": -0.33, "HSE06, relaxed": 0.01}, {"member": "cell 6, site 101 (InGa2)", "r²SCAN": 0.5, "HSE06": 0.3, "DD-PBE0": -0.16, "HISS": 0.05, "HSE06, relaxed": 0.27}, {"member": "cell 6, site 127 (InGa2)", "r²SCAN": 0.58, "HSE06": 0.32, "DD-PBE0": -0.15, "HISS": 0.01, "HSE06, relaxed": 0.29}, {"member": "cell 6, site 141 (InGa2)", "r²SCAN": 0.68, "HSE06": 0.46, "DD-PBE0": 0.03, "HISS": 0.3, "HSE06, relaxed": 0.43}, {"member": "cell 7, site 80 (Ga3)", "r²SCAN": 0.63, "HSE06": 0.45, "DD-PBE0": 0.0, "HISS": 0.22, "HSE06, relaxed": 0.45}, {"member": "cell 7, site 85 (InGa2)", "r²SCAN": -0.11, "HSE06": -0.34, "DD-PBE0": -0.82, "HISS": -0.7, "HSE06, relaxed": -0.37}, {"member": "cell 7, site 94 (Ga3)", "r²SCAN": 0.61, "HSE06": 0.37, "DD-PBE0": -0.11, "HISS": 0.07, "HSE06, relaxed": 0.33}, {"member": "cell 8, site 131 (Ga3)", "r²SCAN": 0.6, "HSE06": 0.41, "DD-PBE0": -0.03, "HISS": 0.15, "HSE06, relaxed": 0.39}, {"member": "cell 8, site 93 (InGa2)", "r²SCAN": 0.31, "HSE06": -0.03, "DD-PBE0": -0.56, "HISS": -0.53, "HSE06, relaxed": -0.06}, {"member": "cell 8, site 99 (InGa2)", "r²SCAN": 0.66, "HSE06": 0.48, "DD-PBE0": 0.02, "HISS": 0.22, "HSE06, relaxed": 0.46}], "agreement": {"margin": 0.05, "all methods": {"on_each_member's_sign": {"agree": 3, "disagree": 14, "too_close_to_tell": 7}, "on_each_pair's_order": {"agree": 181, "disagree": 15, "too_close_to_tell": 80}}, "HSE06 against r²SCAN": {"on_each_member's_sign": {"agree": 22, "disagree": 0, "too_close_to_tell": 2}, "on_each_pair's_order": {"agree": 202, "disagree": 1, "too_close_to_tell": 73}, "mean_difference": -0.227, "mean_absolute_difference_as_percent_of_the_mean_size": 40.7, "mean_absolute_difference_in_changes_between_members_as_percent_of_their_mean_size": 21.6}, "DD-PBE0 against r²SCAN": {"on_each_member's_sign": {"agree": 3, "disagree": 14, "too_close_to_tell": 7}, "on_each_pair's_order": {"agree": 195, "disagree": 3, "too_close_to_tell": 78}, "mean_difference": -0.701, "mean_absolute_difference_as_percent_of_the_mean_size": 125.9, "mean_absolute_difference_in_changes_between_members_as_percent_of_their_mean_size": 29.9}, "HISS against r²SCAN": {"on_each_member's_sign": {"agree": 12, "disagree": 7, "too_close_to_tell": 5}, "on_each_pair's_order": {"agree": 185, "disagree": 15, "too_close_to_tell": 76}, "mean_difference": -0.542, "mean_absolute_difference_as_percent_of_the_mean_size": 97.3, "mean_absolute_difference_in_changes_between_members_as_percent_of_their_mean_size": 54.7}, "HSE06, relaxed against r²SCAN": {"on_each_member's_sign": {"agree": 20, "disagree": 1, "too_close_to_tell": 1}, "on_each_pair's_order": {"agree": 159, "disagree": 1, "too_close_to_tell": 71}, "mean_difference": -0.258, "mean_absolute_difference_as_percent_of_the_mean_size": 48.1, "mean_absolute_difference_in_changes_between_members_as_percent_of_their_mean_size": 26.1}}}, {"quantity": "the level (+1/−1) from the conduction edge once each charge has made the most downhill of its lowest few hops, if any, in eV"}, {"quantity": "the formation energy at charge +1, in eV"}, {"quantity": "the formation energy at charge −1, in eV"}, {"quantity": "the energy of filling the same site's vacancy from H₂, from charge 0 to +1, for each H and with electrons at the conduction edge, in eV"}, {"quantity": "the energy of filling the same site's vacancy from H₂, from charge +2 to +1, for each H and with electrons at the conduction edge, in eV"}, {"quantity": "the barrier of the lowest hop found at charge +1 (H moves among the metals), in eV"}, {"quantity": "the barrier of the lowest hop found at charge +1 (from H on metal to a hydroxyl), in eV"}]}